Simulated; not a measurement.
{"formula": "Mn2Al9", "space_group": "P2_1/c", "property": "barrier to an atom's migration", "of": {"atom": "Al", "mechanism": "interstitial", "path": "the easiest"}, "method": {"name": "r²SCAN in a supercell, on paths from nudged elastic bands in the learned potential PET-OMat", "program": "The DFT code, with UPET 0.3.1 and ASE 3.30 for the paths", "known_error": "For self-interstitials in our tests, plain r²SCAN was within 0.06 eV of the measured barrier in four pure metals, and 0.8 eV above it in platinum."}, "notes": ["The barrier is the least energy, above the lowest form of one isolated interstitial, at which the hops that were found join into an endless path. The energy to make the interstitial, its binding to other defects, and zero-point motion are left out.", "The supercell has 88 atoms and repeats every 11.4 Å, with the crystal's lattice held. The interstitial is neutral, since the crystal is a metal.", "The potential's own figures, the hops' lengths and the size corrections come from structures that the learned potential PET-OMat relaxed and DFT didn't. The potential was trained on PBE.", "Each energy has its own size correction, for the strain between the defect and its periodic copies, which the potential finds in a cell of 264 atoms.", "PET-OMat takes no spins as input, and learned mostly from parallel ones.", "An element's sites are numbered in the order in which the structure lists them.", "The search follows a limited number of forms and hops, and can miss a lower path.", "Fixed settings of the search for hops, unless a run says otherwise: BFGS relaxes the defect's forms to 0.015 eV/Å or for 150 steps, whichever comes first. Each hop is first relaxed halfway along, in up to 5 of the roomiest ways past the atoms in between. Only hops that may bear on a barrier, and a few more, get a band, by one of those ways. Another way gets one only if its middle lies below that band's top, so a lower way can be missed. A band starts with 5 to 9 images between its ends, and has springs of 1 eV/Å² and the improved tangent. FIRE moves it to 0.3 eV/Å or for 25 steps, and then, with its top image climbing and looser limits for the others, to 0.04 eV/Å or for 80 steps. A band that passes a resting place is split there. A top image that hasn't settled is then moved on its own, by BFGS. A hop is given up if its ends relax to other places, if over 0.12 eV/Å is left on its top image, or if an atom jumps over 2.2 Å between images. In a larger cell BFGS relaxes each form and saddle to 0.01 eV/Å or for 110 steps, with a saddle kept from moving along its unstable mode, or along its band if none is found. It counts as lost there if its fastest atom's distance to one of its 4 nearest neighbours changes by over 0.3 Å. Any band still running 120 minutes into the search is stopped, and so is any relaxation at 180 minutes.", "Fixed settings of the denser bands in PET-OMat: up to 12 hops that still have no saddle, and may decide the easiest path or the barrier that was asked for, get such bands from two starts, and keep the lower. Those have 7 to 35 images between their ends, whatever number the run has set, and springs of 5 eV/Å². FIRE moves them whole for up to 250 steps, and only then do their top images climb, by BFGS. They are given up 220 minutes into the search, and in this potential the search's other two limits on time are 180 minutes longer than usual.", "Fixed settings of DFT's correction of a hop: it takes up to 10 quasi-Newton steps, which start from the potential's force constants and move no atom over 0.2 Å. They end once the next is predicted to change the energy by under 0.02 eV, or 0.06 after the last that is allowed, and that change is added. A saddle whose first forces reach 0.15 eV/Å (rms) is also tested by a step off it, if any step is left.", "The remaining notes are on the crystal's structure and ground state.", "r²SCAN can give a metal moments that are too large, or that the real one lacks, and can choose the wrong order."], "caution": "Some of these results are doubtful; see the notes after them.", "structure": {"cell": {"a": 6.347, "b": 6.541, "c": 8.338, "beta": 101.89}, "sites": [["Mn", "4e", 0.2881, 0.1106, 0.8746], ["Al", "2a", 0, 0, 0], ["Al", "4e", 0.0662, 0.6977, 0.2227], ["Al", "4e", 0.2145, 0.1123, 0.5633], ["Al", "4e", 0.3626, 0.7459, 0.4909], ["Al", "4e", 0.3925, 0.0568, 0.2327]], "relaxed_in": "r²SCAN", "starting_structure": "a guess, made by putting other elements into another crystal's structure, and relaxing or resizing it with learned potentials"}, "values": {"barrier_eV": 0.13, "path_crosses_the_crystal": "along b", "hops_calculated_in_DFT": [{"between": "form A and form A", "atoms_move_by_Å": [1.56, 1.22, 1.05], "saddle_above_the_lowest_form_eV": 0.13}], "energy_above_the_lowest_form_eV": {"form B": 0.0, "form A": 0.05}, "neighbours_of_the_atom_that_moves_farthest": {"at_the_limiting_saddle": "2 Mn at 2.50 to 2.54 Å and 6 Al at 2.51 to 2.73 Å", "nearest_other_atom_there": "Al at 3.09 Å", "nearest_Mn_there_had_they_not_moved": "2.53 to 2.66 Å", "nearest_Mn_when_it_is_on_its_lattice_site": "2 at 2.56 to 2.63 Å"}, "size_correction_in_the_barrier_eV": -0.03, "by_the_learned_potential_alone": {"barrier_eV": 0.08, "energies_along_the_limiting_hop_without_size_correction_eV": [0.0, 0.03, 0.08, 0.11, 0.11, 0.05, 0.01], "limiting_hop_bows_by_Å": 0.0}}, "ground_state": {"method": "r²SCAN", "program": "dft", "energy_above_hull_meV_per_atom": 97, "magnetic_order": "antiferromagnetic"}, "notes_on_the_results": {"notes": ["As the potential relaxes it, without DFT, the interstitial can rest in several forms. Form A is a pair of Al atoms 2.54 Å apart, in place of one on a site of Al2. Form B, which is 0.05 eV higher, is at (0.64, 0.25, 0.28), with 7 Al at 2.46 to 2.78 Å and 2 Mn at 2.58 Å. Form C, which is 0.25 eV higher, is a pair of Al atoms 2.55 Å apart, in place of one on a site of Al4.", "The potential's figures are counted from its own lowest form, which it puts 0.05 eV below the one that is lowest in r²SCAN.", "The supercell's net moment is 1.1 μB with the interstitial at rest, and 0.0 at the saddle. Each was started from one pattern of spins, and other states of the spins or orbitals, which weren't searched, could shift the barrier.", "On the potential's interstitial and saddle, r²SCAN found forces of 0.14 eV/Å (rms). Relaxing them in r²SCAN moved atoms by up to 0.24 Å. That took 2 steps for the interstitial and 2 steps for the saddle.", "Of 50 candidate hops, the potential has a finished band for 21. The search dropped 3 of the 50 beforehand, for lying over about 5 eV halfway or for sliding to another resting place. With no correction for the cell's size, it has the limiting hop's top at 0.11 eV. The lowest hops that this calculation left to the potential are one from form A to form C, in which 4 atoms move together, by 2.43, 2.40, 1.59 and 1.56 Å, with its top at 0.27 eV; one from form A to form C, in which 4 atoms move, but not in step, by 2.23, 1.91, 1.05 and 0.96 Å, at 0.28 eV; one from form B to form A, in which 3 atoms move together, by 2.23, 1.97 and 1.05 Å, at 0.29 eV. Those with no finished band include one from form B to form A, in which 3 atoms move, by 2.40, 1.97 and 1.56 Å, whose roughly relaxed middle lies at 0.18 eV.", "By the potential alone, on structures that it relaxed and with its size corrections, joining hops into one network in the bc plane takes 0.20 eV more than its own easiest path.", "No barrier is given for all three directions, since one candidate hop's saddle wasn't reached or wasn't sought, and the learned potential's rough energy halfway along it, 0.40 eV in this supercell, leaves open that this hop gives a lower path, once 0.22 eV is allowed for that energy's error.", "In the supercell the potential has 0.11 eV for the saddle that limits its own easiest path, and on the same structures, with no atom moved, a second potential, MACE-MPA-0, has 0.13 eV.", "The remaining notes are on the crystal's structure and ground state.", "The crystal's relaxation moved far from the starting structure."]}, "run_times": {"this_property": ["The learned potential PET-OMat, relaxations and nudged elastic bands for an interstitial's hops, then single points of the smaller cell in MACE-MPA-0 (89 atoms, at least 21 paths, minima and saddles relaxed again with 265 atoms): 43 min on 16 vCPUs (AMD EPYC).", "The learned potential PET-OMat, finite-difference Hessian to precondition DFT's steps, 3 runs (89 atoms): 54 to 70 s each on 4 vCPUs, summing to 3.0 min.", "r²SCAN single point, 10 runs (89 atoms, 48 k-points, spin-polarised): 3.1 to 5.6 min each on 16 vCPUs (Intel Xeon), summing to 46 min.", "Together these used 24 vCPU-hours."]}}